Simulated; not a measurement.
{"formula": "Ba2InGa4Sn3", "space_group": "P-4m2", "property": "Mössbauer parameters", "of": {"nucleus": "119Sn"}, "method": {"name": "r²SCAN", "program": "dft", "known_error": "In our tests its isomer shifts missed 27 measured ones by 0.12 mm/s on average, and its splittings were typically a quarter off, and too large for tin(II)."}, "notes": ["The parameters are for atoms at rest. Velocities are for the γ ray of 23.87 keV. The splitting has the sign of eQVzz, for the excited level's tabulated quadrupole moment Q of −132 mb (Stone, IAEA, INDC(NDS)-0833, 2021). A site's number counts its element's sites in the structure's order.", "The isomer shift is against CaSnO₃ or SnO₂, from the density at the nucleus by a straight line that is fitted to the measured shifts of 27 sites. How well it ranks similar crystals hasn't been tested.", "Spin–orbit coupling is left out, which can move the gradients at and beside In and Sn. In our tests it moved some heavy elements' by next to nothing, and Bi's in Bi₂Se₃ by over half.", "The remaining notes are on the crystal's structure and ground state.", "r²SCAN puts grey tin, the reference for Sn, about 0.1 eV per atom too far below white tin, the metal (against the real difference in Mehl et al., arXiv:2010.07168). So a metal's formation energy can be about 0.1 eV too high for each Sn atom, as our fit to measured intermetallics also finds, with a wide scatter. That changes its energy above the hull only where elemental Sn is a competing phase."], "structure": {"cell": {"a": 5.047, "c": 10.648}, "sites": [["Ba", "2g", 0, 0.5, 0.2561], ["In", "1a", 0, 0, 0], ["Ga", "1c", 0.5, 0.5, 0.5], ["Ga", "1d", 0, 0, 0.5], ["Ga", "2g", 0, 0.5, 0.876], ["Sn", "1b", 0.5, 0.5, 0], ["Sn", "2g", 0, 0.5, 0.6203]], "relaxed_in": "r²SCAN", "starting_structure": "a calculated one from the Alexandria database"}, "values": {"sites": {"Sn1": {"isomer_shift_mm_per_s": 2.4, "quadrupole_splitting_mm_per_s": 1.47, "Vzz_1e21_V_per_m2": -17.8, "asymmetry": 0, "Vzz_axis": "along c"}, "Sn2": {"isomer_shift_mm_per_s": 1.92, "quadrupole_splitting_mm_per_s": 0.19, "Vzz_1e21_V_per_m2": -2.32, "asymmetry": 0.13, "Vzz_axis": "along c (towards a neighbouring Ga)"}}, "mean_isomer_shift_mm_per_s": 2.08}, "ground_state": {"method": "r²SCAN", "program": "dft", "energy_above_hull_meV_per_atom": 31, "magnetic_order": "none"}, "notes_on_the_results": {"notes": ["By Löwdin's projections, Sn1's valence shell holds 1.38 s and 2.48 p electrons, of which the p orbital along the axis of Vzz holds 0.99 electrons, and the two across it 0.75 each on average; Sn2's valence shell holds 1.23 s and 2.67 p electrons, of which the p orbital along the axis of Vzz holds 0.90 electrons, and the two across it 0.89 each on average. These counts move charge from anions to cations, so they compare only between sites with like neighbours, and to about 0.03 electron. In our tests such counts followed large changes of a gradient, but not always those of about 10%. In a few test crystals an s electron was worth about +3.6 mm/s of shift, and a p electron −0.4."]}, "run_times": {"this_property": ["r²SCAN single point with electric field gradients (10 atoms, 1,440 k-points): 29 s on 16 vCPUs (AMD EPYC).", "r²SCAN single point with electric field gradients (10 atoms, 648 k-points): 53 s on 4 vCPUs (AMD EPYC).", "r²SCAN single point (10 atoms, 384 k-points): 52 s on 4 vCPUs (AMD EPYC).", "Together these used 15 vCPU-minutes."]}}